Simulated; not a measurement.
{"formula": "InSb", "space_group": "F-43m", "property": "point defect", "of": {"defect": "Zr on In's site"}, "method": {"name": "HSE06 supercell at one k-point, with the atoms relaxed from where r²SCAN+rVV10 left them after a search in PBEsol, and corrected for its size, with r²SCAN+rVV10's changes of energy in a larger supercell of 128 atoms", "program": "VASP 6.6.1, with our DFT code for the band gap and the permittivities, and pydefect 0.10.1 for the correction", "known_error": "Twenty donors' levels were 0.13 eV from measured ones on average, but the eight deeper than 0.1 eV were 0.3 off and the worst 1.2; those tests had no larger supercell and no relaxation in the hybrid."}, "notes": ["Charges from +1 to −3 were calculated, in a supercell of 54 atoms whose images lie 13.8 Å apart. There, at one mean-value k-point, away from Γ, VASP relaxed 17 defect structures with PBEsol, and then, with r²SCAN+rVV10, the best at each charge that the defect held. A relaxation stops, often at its first step in the second functional, once it is predicted to gain under 4 meV more in the first or 8 meV in the second, and that gain is counted. One that runs out of steps may have up to 50 meV left. The size correction (after Kumagai and Oba) uses a static permittivity of 16.0, from our DFT code's perturbation theory with r²SCAN. That functional gives this crystal a direct gap of only 0.12 eV, so the permittivity is a rough one, from a coarse k-mesh that avoids the points of high symmetry.", "Where Zr has a partly filled d or f shell, its levels are less sure, since its starting structures and spins are r²SCAN's, and a hybrid too can misplace such a shell.", "A shallow level's depth isn't the hybrid's own, since the model takes its mass and permittivity from the study in r²SCAN.", "The remaining notes are on the crystal's structure and ground state.", "With spin–orbit coupling a gap in r²SCAN+rVV10 is usually too narrow, so it needn't be nearer the real one than the gap without."], "caution": "Some of these results are doubtful; see the notes after them.", "values": {"host_band_gap_eV": 0.36, "stable_charges": [1, 0], "further_charges_may_be_stable": true, "transition_levels": [{"charges": "+1/0", "above_valence_band_eV": 0.36, "below_conduction_band_eV": 0.0, "kind": "shallow donor"}]}, "structure": {"cell": {"a": 6.521}, "sites": [["In", "4a", 0, 0, 0], ["Sb", "4c", 0.25, 0.25, 0.25]], "relaxed_in": "r²SCAN+rVV10", "starting_structure": "a measured one from the Crystallography Open Database"}, "ground_state": {"method": "r²SCAN+rVV10", "program": "our DFT code", "energy_above_hull_meV_per_atom": 0, "magnetic_order": "none"}, "notes_on_the_results": {"notes": ["VASP then relaxed the perfect cell and five of the defect's structures in HSE06, on the same lattice but without dispersion forces. The perfect cell's atoms hardly moved. The valence-band top is the perfect cell's highest level, moved by r²SCAN's step from its k-point to the true top, and the gap of 0.4 eV is HSE06's by our DFT code. Spin–orbit coupling is left out, and may narrow that gap by up to a few tenths of an eV.", "With r²SCAN+rVV10, VASP also relaxed the states that are stable or nearly so in a larger supercell, of 128 atoms whose images lie 18.4 Å apart, and corrected them likewise. That changed their energies by +0.01 eV at +1 and +0.01 eV at 0. HSE06 wasn't run in that cell, and its energies at those charges are given the same changes.", "As the Fermi level rises through the gap, the defect's charge goes from +1 to 0. (+1/0) is shallow: no deeper state of its electron was found, and a hydrogen-like model with a calculated band mass of 0.045 free-electron masses binds it by under 0.01 eV. No negative state was found to be stable in the gap.", "Counting from the valence-band top, the study from r²SCAN+rVV10's energies, in the same gap, has (+1/0) shallow, under 0.01 eV from the conduction-band bottom by a hydrogen-like model.", "At a charge of +1, it has 4 Sb at 2.82 Å, where In had 4 Sb at 2.82 Å.", "The defect's own relaxation in HSE06 gained 0.00 eV at +1, 0.00 eV at 0, 0.00 eV at −1, 0.03 eV at −2 and 0.02 eV at −3.", "A DX centre isn't ruled out, since the search has missed that deep state of charge −1 in other such donors. With so narrow a gap in r²SCAN the bands are far from parabolic, so the band mass is rough, and so is a shallow level's depth. Only the nearest neighbours are listed, so longer bonds may be left out.", "The remaining notes are on the crystal's structure and ground state.", "In r²SCAN+rVV10, a gap as narrow as this crystal's is often half the real one, or less."]}, "run_times": {"this_property": ["Our DFT code, r²SCAN single point, 2 runs (2 atoms): 3 s (8×8×8 k-mesh) and 7 s (5×5×5 k-mesh) on 4 vCPUs (Intel Xeon).", "Our DFT code, r²SCAN single point with band energies, 4 runs (2 atoms, 7×7×7 k-mesh): from 4 s (bands at 4 k-points) to 12 s (bands at 2 k-points) on 4 vCPUs (Intel Xeon), summing to 30 s.", "Our DFT code, HSE06 single point (2 atoms, 6×6×6 k-mesh): 5 s on 16 vCPUs (Intel Xeon).", "Our DFT code, HSE06 single point with band energies, 3 runs (2 atoms, 6×6×6 k-mesh, bands at 2 k-points): 9 to 46 s each on 16 vCPUs (Intel Xeon), summing to 65 s.", "Our DFT code, r²SCAN DFPT permittivity and Born charges with their ground state (2 atoms, 5×5×5 k-mesh): 37 s on 4 vCPUs (Intel Xeon).", "Our DFT code, r²SCAN DFPT Γ-point phonons with their ground state (2 atoms, 5×5×5 k-mesh): 40 s on 4 vCPUs (Intel Xeon).", "pydefect, finite-size charge corrections, 30 runs: 2 to 3 s each on 4 vCPUs (AMD EPYC), summing to 64 s.", "Its runs, timed or not, include those on the perfect crystal, and the semilocal search for the defect's structures."]}}